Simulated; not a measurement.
{"material": "amorphous SiO₂/largely crystalline HfO₂ with an oxide layer of 75% Pb and 25% Cs", "family": "dipole layers between amorphous silica and largely crystalline hafnia", "design": {"dopant": "Cs", "codopant": "Pb", "share": 75}, "added_cations_1e14_per_cm2": {"Cs": 1.81, "Pb": 5.44}, "method": "Learned potentials made this structure. NEP89 quenched the two films, and PET-MAD relaxed them, and then, with every mass set to 25 u, melted the middle of the stack at 5000 K, held it at 3200 K for 4.5 ps, cooled it to 1400 K in 9 ps and then to 100 K, and relaxed it. r²SCAN at 500 eV (PAW, Γ point, dipole correction) then relaxed it for up to 12 steps, towards 0.12 eV/Å. Atoms tagged 0 stayed where the potentials put them, and those tagged 2 moved as one body. The undoped stacks' and crystalline oxides' values were calculated beforehand in the DFT code, with the same PAW files. A threshold shift is the vacuum step of a blank, which is the same stack with a layer of HfO₂, less this stack's.", "check_against_measurements": "This method missed its check: for six elements, differences between mean shifts were 0.32 V off, where 0.25 was allowed and predicting no change gives 0.44. That supports a large change's direction, and not its size. The other quantities are unchecked. No measured shift was compared for Cs. No measured shift was compared for Pb.", "limits": "There is no silicon channel, gate metal or fixed charge, and the layer was put at the interface by hand. The potentials have no explicit long-range electrostatics. PET-MAD's energies favour large dipoles more than r²SCAN's do, so it probably exaggerates differences between layers. The slab's free faces can set its gap. The melt's height is fixed by an assumed volume for each oxide, which the added thickness mostly repeats.", "note": "This is one small glass. Its step scatters from glass to glass by 0.6 to 1.2 V, depending on the layer, so only the mean of many is a prediction. A state's shares are as the DFT code divides it among the atoms, and another division would give other shares.", "zero_of_the_shifts": "The blank only adds HfO₂ to HfO₂, which should shift nothing, yet its vacuum step lies 0.26 ± 0.05 V from that of the stack with no layer, for an unknown cause. So the zero of these shifts is unsure by about that much, and those from the blank were mostly more negative than the measured ones.", "threshold_shift_of_all_cells_V": {"mean": -1.32, "standard_error": 0.08, "cells": 127, "mean_from_the_stack_with_no_layer": -1.052}, "r2SCAN": {"vacuum_step_hafnia_less_silica_eV": -0.484, "slab_gap_eV": 3.512, "highest_filled_state_shares": {"O": 0.88, "Si": 0.0, "Hf": 0.03, "Pb": 0.08, "Cs": 0.0}, "lowest_empty_state_shares": {"O": 0.34, "Si": 0.01, "Hf": 0.03, "Pb": 0.59, "Cs": 0.02}, "threshold_shift_V": -1.155, "largest_force_left_eV_per_angstrom": 0.101, "dopants": {"Cs": {"effective_coordination_number": 8.13, "oxygen_bond_angstrom": 3.235, "share_of_its_oxygens_on_Si": 0.72, "share_of_its_oxygens_on_Hf": 0.33}, "Pb": {"effective_coordination_number": 3.13, "oxygen_bond_angstrom": 2.293, "share_of_its_oxygens_on_Si": 0.53, "share_of_its_oxygens_on_Hf": 0.53}}, "Si_O_Si_bridges": 43, "oxygens_on_one_Si": 10, "O_O_bonds": 0}, "HSE06_on_that_structure": {"vacuum_step_hafnia_less_silica_eV": -0.575, "slab_gap_eV": 4.288}, "structure_from_the_learned_potentials": {"cell_angstrom": [10.5, 10.5, 30.0], "elements": "O O Si O Si O Si O O O O Si O Si O O Si O O O O O O Si O O O O Si O O O Si Si Si O O Si O O Si O Si O O Si Si O O Si O Si Si O Si Si O O O O O O O O O O O Si O O Si Si O O Hf Hf O O O Hf Hf O O O O Hf Hf O Hf O Hf Hf O O O O O O O Hf Hf O O O O O O O O O Hf Hf O O O Hf Hf O O Hf O Hf O O O O Hf O Hf Hf O Hf Hf O O O O O Hf O Hf O O O Pb O O Pb O O Pb Pb Cs Cs O Pb O Pb O", "tags": "000011001110110101010000001100001000010110110011101011110100011001001010111221221112122122212111212211112111122112121222212221112221122212121221111111111111111", "positions_angstrom": [[2.664, 7.051, 7.549], [5.564, 3.476, 8.02], [6.219, 0.589, 7.05], [2.446, 10.055, 8.96], [5.21, 3.629, 11.857], [7.414, 10.08, 10.286], [6.163, 3.412, 6.519], [1.375, 8.033, 5.516], [9.097, 8.834, 11.874], [6.977, 6.715, 10.331], [0.167, 6.836, 12.216], [8.824, 4.387, 7.338], [5.074, 5.26, 11.761], [1.334, 3.196, 17.803], [7.292, 1.156, 8.162], [1.004, 4.28, 12.654], [5.41, 6.345, 6.026], [4.076, 7.066, 9.93], [6.736, 7.254, 5.717], [9.816, 0.089, 9.389], [0.376, 8.959, 7.767], [8.032, 5.595, 8.017], [9.531, 3.603, 8.578], [0.558, 3.048, 8.6], [3.46, 4.846, 8.598], [6.916, 9.828, 6.315], [6.621, 9.082, 12.648], [6.796, 3.24, 12.092], [0.179, 8.973, 6.169], [4.008, 6.889, 5.332], [3.392, 2.081, 8.62], [5.607, 4.732, 5.702], [0.545, 2.929, 11.801], [7.649, 8.38, 6.508], [3.836, 6.4, 8.476], [9.908, 4.815, 6.197], [5.872, 1.86, 6.053], [10.13, 7.864, 11.072], [5.21, 6.528, 7.625], [0.839, 8.773, 10.45], [8.075, 2.275, 11.799], [7.77, 8.082, 8.118], [4.006, 6.489, 11.46], [9.489, 7.044, 9.836], [9.162, 8.438, 5.87], [3.307, 0.58, 7.998], [8.008, 6.824, 9.126], [8.007, 0.815, 12.515], [9.463, 2.99, 12.219], [0.934, 4.253, 6.091], [1.385, 1.775, 12.532], [4.21, 3.451, 8.884], [8.247, 0.664, 9.398], [0.637, 2.874, 16.375], [0.74, 9.718, 9.126], [7.778, 9.824, 11.869], [0.987, 2.714, 5.47], [4.664, 3.153, 10.416], [1.383, 4.032, 7.621], [1.86, 5.415, 5.458], [4.829, 0.07, 7.746], [0.908, 2.992, 10.193], [8.239, 2.045, 10.227], [2.594, 0.757, 6.543], [7.766, 3.491, 6.538], [4.355, 3.033, 13.059], [0.278, 0.039, 5.662], [2.464, 6.873, 5.929], [4.389, 7.511, 12.632], [0.528, 1.597, 7.851], [1.391, 5.872, 12.684], [1.073, 1.298, 6.322], [0.2, 0.053, 20.979], [0.685, 6.934, 20.964], [4.22, 6.858, 18.528], [2.487, 8.727, 24.247], [1.017, 8.73, 22.854], [8.514, 3.556, 17.6], [8.987, 8.738, 22.647], [2.489, 1.725, 24.247], [9.214, 10.314, 19.486], [8.496, 1.764, 19.394], [5.456, 8.461, 18.92], [1.341, 10.478, 24.668], [3.638, 1.625, 19.446], [2.488, 5.223, 24.245], [10.405, 3.476, 23.132], [2.647, 3.451, 20.787], [7.742, 5.228, 24.231], [3.786, 6.975, 24.617], [5.151, 6.977, 23.142], [9.168, 3.796, 19.488], [3.785, 10.476, 24.622], [7.782, 3.506, 21.018], [0.606, 4.427, 18.689], [3.04, 5.533, 19.488], [8.988, 1.727, 22.649], [6.051, 2.566, 18.853], [1.02, 5.225, 22.848], [5.149, 10.477, 23.144], [1.893, 1.587, 20.649], [8.089, 8.64, 19.285], [7.799, 10.498, 20.97], [1.014, 1.839, 18.759], [3.734, 8.731, 22.661], [5.367, 10.466, 20.873], [8.318, 5.552, 19.637], [5.322, 3.512, 21.067], [2.497, 5.944, 11.515], [6.263, 8.728, 22.848], [5.152, 3.476, 23.141], [4.108, 10.205, 18.924], [0.106, 3.513, 21.009], [6.265, 1.725, 22.855], [8.72, 0.117, 17.48], [10.406, 6.977, 23.13], [1.438, 5.072, 20.572], [9.038, 6.98, 24.6], [6.595, 10.475, 24.666], [7.74, 8.728, 24.233], [8.991, 5.229, 22.646], [6.607, 8.851, 20.634], [1.341, 3.477, 24.668], [9.036, 10.48, 24.61], [3.737, 1.724, 22.661], [2.702, 10.274, 20.624], [7.403, 1.703, 17.477], [2.931, 8.258, 19.204], [7.743, 1.726, 24.237], [10.403, 10.48, 23.134], [3.785, 3.472, 24.617], [1.402, 8.771, 20.396], [6.787, 1.811, 20.657], [6.265, 5.228, 22.847], [6.596, 3.48, 24.662], [1.344, 6.974, 24.663], [0.372, 9.273, 18.769], [9.036, 3.479, 24.602], [6.656, 5.19, 20.596], [3.737, 5.223, 22.661], [4.155, 3.572, 19.323], [1.019, 1.728, 22.852], [6.597, 6.979, 24.661], [7.499, 2.204, 15.6], [7.128, 8.897, 17.195], [1.948, 6.155, 14.155], [5.494, 5.243, 18.901], [6.891, 6.89, 12.525], [2.913, 3.506, 17.643], [3.088, 10.269, 17.275], [9.149, 3.704, 15.52], [2.414, 2.847, 14.197], [5.415, 4.316, 15.69], [4.064, 10.443, 11.59], [5.963, 0.212, 17.795], [0.993, 0.021, 16.907], [4.113, 6.836, 16.581], [3.216, 7.847, 14.834], [5.846, 6.991, 21.094]]}, "structure_after_r2SCAN": {"cell_angstrom": [10.5, 10.5, 30.0], "elements": "O O Si O Si O Si O O O O Si O Si O O Si O O O O O O Si O O O O Si O O O Si Si Si O O Si O O Si O Si O O Si Si O O Si O Si Si O Si Si O O O O O O O O O O O Si O O Si Si O O Hf Hf O O O Hf Hf O O O O Hf Hf O Hf O Hf Hf O O O O O O O Hf Hf O O O O O O O O O Hf Hf O O O Hf Hf O O Hf O Hf O O O O Hf O Hf Hf O Hf Hf O O O O O Hf O Hf O O O Pb O O Pb O O Pb Pb Cs Cs O Pb O Pb O", "tags": "000011001110110101010000001100001000010110110011101011110100011001001010111221221112122122212111212211112111122112121222212221112221122212121221111111111111111", "positions_angstrom": [[2.664, 7.051, 7.549], [5.564, 3.476, 8.02], [6.219, 0.589, 7.05], [2.446, 10.055, 8.96], [5.251, 3.618, 11.831], [7.436, 10.09, 10.301], [6.163, 3.412, 6.519], [1.375, 8.033, 5.516], [9.136, 8.789, 11.854], [6.976, 6.745, 10.321], [0.165, 6.732, 12.138], [8.824, 4.387, 7.338], [5.1, 5.254, 11.767], [1.153, 3.64, 17.071], [7.292, 1.156, 8.162], [1.136, 4.243, 12.652], [5.41, 6.345, 6.026], [4.107, 7.08, 9.907], [6.736, 7.254, 5.717], [9.831, 0.071, 9.392], [0.376, 8.959, 7.767], [8.032, 5.595, 8.017], [9.531, 3.603, 8.578], [0.558, 3.048, 8.6], [3.46, 4.846, 8.598], [6.916, 9.828, 6.315], [6.704, 9.139, 12.689], [6.841, 3.242, 12.0], [0.179, 8.973, 6.169], [4.008, 6.889, 5.332], [3.392, 2.081, 8.62], [5.607, 4.732, 5.702], [0.621, 2.933, 11.797], [7.649, 8.38, 6.508], [3.836, 6.4, 8.476], [9.908, 4.815, 6.197], [5.872, 1.86, 6.053], [10.156, 7.808, 11.042], [5.21, 6.528, 7.625], [0.861, 8.73, 10.432], [8.146, 2.294, 11.799], [7.77, 8.082, 8.118], [4.048, 6.485, 11.43], [9.496, 7.025, 9.794], [9.162, 8.438, 5.87], [3.307, 0.58, 7.998], [8.008, 6.823, 9.117], [8.158, 0.817, 12.493], [9.523, 3.05, 12.19], [0.934, 4.253, 6.091], [1.389, 1.696, 12.44], [4.21, 3.451, 8.884], [8.269, 0.664, 9.398], [0.49, 3.308, 15.625], [0.749, 9.7, 9.134], [7.864, 9.836, 11.87], [0.987, 2.714, 5.47], [4.682, 3.156, 10.397], [1.383, 4.032, 7.621], [1.86, 5.415, 5.458], [4.829, 0.07, 7.746], [0.942, 3.017, 10.175], [8.3, 2.04, 10.221], [2.594, 0.757, 6.543], [7.766, 3.491, 6.538], [4.407, 2.992, 13.016], [0.278, 0.039, 5.662], [2.464, 6.873, 5.929], [4.468, 7.552, 12.549], [0.528, 1.597, 7.851], [1.439, 5.844, 12.656], [1.073, 1.298, 6.322], [0.006, 0.485, 20.234], [0.527, 7.374, 20.22], [4.176, 7.328, 18.038], [2.288, 9.166, 23.488], [0.818, 9.17, 22.095], [8.325, 4.012, 16.881], [8.788, 9.178, 21.888], [2.29, 2.165, 23.488], [9.024, 10.742, 18.752], [8.308, 2.183, 18.63], [5.322, 9.032, 18.208], [1.142, 10.918, 23.909], [3.431, 2.074, 18.695], [2.289, 5.663, 23.486], [10.206, 3.916, 22.373], [2.471, 3.893, 20.05], [7.543, 5.668, 23.472], [3.587, 7.415, 23.858], [4.952, 7.417, 22.382], [8.995, 4.222, 18.746], [3.586, 10.916, 23.863], [7.615, 3.93, 20.261], [0.438, 4.878, 17.943], [2.894, 5.968, 18.784], [8.789, 2.167, 21.89], [5.862, 2.952, 18.091], [0.821, 5.665, 22.09], [4.95, 10.917, 22.385], [1.691, 2.048, 19.915], [7.914, 9.072, 18.566], [7.625, 10.948, 20.237], [0.802, 2.29, 18.018], [3.534, 9.171, 21.902], [5.191, 10.937, 20.123], [8.177, 6.001, 18.937], [5.158, 3.94, 20.318], [2.536, 5.963, 11.477], [6.064, 9.168, 22.089], [4.953, 3.916, 22.382], [3.906, 10.678, 18.16], [-0.058, 3.936, 20.258], [6.066, 2.165, 22.096], [8.557, 0.532, 16.731], [10.208, 7.417, 22.371], [1.271, 5.514, 19.83], [8.839, 7.42, 23.84], [6.396, 10.915, 23.907], [7.541, 9.168, 23.474], [8.792, 5.669, 21.887], [6.438, 9.317, 19.911], [1.142, 3.917, 23.909], [8.838, 10.92, 23.851], [3.538, 2.164, 21.902], [2.509, 10.743, 19.885], [7.259, 2.134, 16.683], [2.795, 8.721, 18.526], [7.544, 2.166, 23.478], [10.204, 10.92, 22.375], [3.586, 3.912, 23.858], [1.237, 9.218, 19.682], [6.601, 2.241, 19.9], [6.066, 5.668, 22.088], [6.397, 3.92, 23.903], [1.145, 7.414, 23.904], [0.195, 9.686, 18.046], [8.837, 3.918, 23.844], [6.52, 5.62, 19.889], [3.538, 5.663, 21.902], [3.983, 4.002, 18.597], [0.82, 2.168, 22.093], [6.398, 7.419, 23.902], [7.494, 2.669, 14.825], [6.931, 9.323, 16.414], [1.979, 6.301, 14.079], [5.38, 5.629, 18.203], [6.922, 6.941, 12.505], [2.736, 3.932, 16.904], [2.85, 10.729, 16.522], [9.052, 4.269, 14.822], [2.557, 2.461, 14.222], [5.314, 4.898, 15.229], [4.283, 10.458, 11.438], [5.765, 0.67, 16.89], [0.686, 0.366, 16.187], [4.134, 7.354, 16.101], [3.054, 8.199, 14.452], [5.558, 7.43, 20.265]]}, "run_times": ["melt and quench of 2 cells with the learned potential PET-MAD, 64 runs (159 atoms): 3,173 to 6,071 s each on 4 vCPUs (AMD EPYC).", "r²SCAN relaxation, 127 runs (159 atoms): 117 to 1,198 s each on 16 vCPUs (AMD EPYC, Intel Xeon).", "HSE06 single point, 4 runs (159 atoms): 474 to 796 s each on 16 vCPUs (AMD EPYC, Intel Xeon)."]}